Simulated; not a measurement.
{"formula": "ZnSiAs2", "space_group": "I-42d", "property": "relaxed structure and ground state", "method": {"name": "PBEsol", "program": "dft", "in_general": "The crystal is relaxed with density functional theory in a plane-wave PAW code, using PBEsol, a GGA functional, with spin. DFT starts from a learned potential's guess (PET-MAD or PET-OMat) where that lies near the starting structure, and from the starting structure too where the guess goes far. A few collinear magnetic orders are tried wherever a moment survives, and the relaxation keeps the starting symmetry unless such an order lowers it. All this is at 0 K, for perfectly ordered crystals, without zero-point energy, spin–orbit coupling, a Hubbard U or long-range dispersion forces."}, "structure": {"cell": {"a": 5.586, "c": 10.912}, "sites": [["Zn", "4a", 0, 0, 0], ["Si", "4b", 0, 0, 0.5], ["As", "8d", 0.2606, 0.25, 0.125]], "relaxed_in": "PBEsol", "starting_structure": "a calculated one from the Materials Project", "before_relaxation": {"space_group": "I-42d", "cell": {"a": 5.607, "c": 10.939}, "sites": [["Zn", "4a", 0, 0, 0], ["Si", "4b", 0, 0, 0.5], ["As", "8d", 0.2628, 0.25, 0.125]]}}, "values": {"volume_Å3_per_atom": 21.28, "density_g_per_cm3": 4.75, "formation_energy_eV_per_atom": -0.175, "band_gap_eV": 1.03, "least_direct_gap_eV": 1.03, "magnetic_order": "none"}, "notes_on_the_results": {"notes": ["Relaxed ZnSiAs₂: space group I-42d, 8 atoms in the primitive cell, 21.28 Å³ per atom, 4.75 g/cm³", "Neighbours: Zn has 4 As at 2.44 Å [ZnAs₄ tetrahedron]. Si has 4 As at 2.37 Å [SiAs₄ tetrahedron]. As has 2 Si at 2.37 Å and 2 Zn at 2.44 Å. The shortest Zn–Zn distance is 3.90 Å, Zn–Si 3.90 Å and Si–Si 3.90 Å.", "Formation energy: −0.175 eV per atom, from hcp Zn (space group P6_3/mmc), Si (space group Fd-3m) and grey As (space group R-3m).", "Magnetism: no moments survive from a start with parallel spins.", "Band gap (PBEsol): 1.03 eV, direct, at Γ."]}, "run_times": {"this_calculation": ["PBEsol single point, 2 runs (8 atoms): 9 s (245 k-points) and 11 s (75 k-points, spin-polarised) on 4 vCPUs.", "PBEsol relaxation (8 atoms, 75 k-points, 4 steps): 13 s on 4 vCPUs (AMD EPYC).", "PBEsol single point with band energies, 2 runs (8 atoms, 75 k-points): 9 s (bands at 61 k-points) and 12 s (bands at 37 k-points) on 4 vCPUs.", "Together these used 3.6 vCPU-minutes."]}}